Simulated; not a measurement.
{"series": "Ions by the loss of X from GeH2X, in the gas", "what_changes": "the ligand X", "about": "These values are gathered from the members' own records, and the series may have further members that aren't given here. A pair of members is compared in the methods that have both. The methods disagree on it if two put it in opposite orders, each by more than any stated margin, and it's otherwise too close to tell if one is within that margin. Signs are counted likewise. A percentage is null where the mean size is within the margin. Agreement between methods doesn't show that they're right.", "quantities": [{"quantity": "the threshold at 0 K of dissociative attachment, with the electron on what is lost, in eV", "methods_and_checks": ["A threshold is the least energy that an electron has to bring for the parts at rest, with no barrier or resonance calculated, and a negative one means that the step gives out energy. Single points in PySCF, in a triple-zeta basis with diffuse functions (quadruple zeta for CCSD(T)), on ωB97X-D3(BJ) structures, with a shared spin–orbit shift and, unless the value is vertical, zero-point energy. A member may never have been made. Each ion has the lowest form that any start reached. Other isomers weren't searched for, and may lie lower. Thresholds of attachment aren't checked against measurements."], "members": [{"member": "e⁻ + GeH3 → GeH2 + H⁻ (X = H)", "ωB97M-V": 1.6, "PBE0-D3(BJ)": 1.87, "r²SCAN-D4": 1.93, "B2GP-PLYP-D3(BJ)": 1.9, "CCSD(T)": 1.72}, {"member": "e⁻ + GeH2Me → GeH2 + CH3⁻ (X = Me)", "ωB97M-V": 2.04, "PBE0-D3(BJ)": 2.3, "r²SCAN-D4": 2.32, "B2GP-PLYP-D3(BJ)": 2.2, "CCSD(T)": 2.09}, {"member": "e⁻ + GeH2Et → GeH2 + C2H5⁻ (X = Et)", "ωB97M-V": 2.17, "PBE0-D3(BJ)": 2.44, "r²SCAN-D4": 2.45, "B2GP-PLYP-D3(BJ)": 2.36, "CCSD(T)": 2.23}, {"member": "e⁻ + GeH2(iPr) → GeH2 + iPr⁻ (X = iPr, isopropyl)", "ωB97M-V": 2.08, "PBE0-D3(BJ)": 2.3, "r²SCAN-D4": 2.28, "B2GP-PLYP-D3(BJ)": 2.26, "CCSD(T)": 2.13}, {"member": "e⁻ + GeH2(iBu) → GeH2 + iBu⁻ (X = iBu, isobutyl)", "ωB97M-V": 1.93, "PBE0-D3(BJ)": 2.18, "r²SCAN-D4": 2.17, "B2GP-PLYP-D3(BJ)": 2.11, "CCSD(T)": 1.98}, {"member": "e⁻ + GeH2(tBu) → GeH2 + tBu⁻ (X = tBu, tert-butyl)", "ωB97M-V": 1.87, "PBE0-D3(BJ)": 2.03, "r²SCAN-D4": 2.0, "B2GP-PLYP-D3(BJ)": 2.01, "CCSD(T)": 1.88}, {"member": "e⁻ + GeH2(CF3) → GeH2 + CF3⁻ (X = CF3, trifluoromethyl)", "ωB97M-V": 0.24, "PBE0-D3(BJ)": 0.57, "r²SCAN-D4": 0.62, "B2GP-PLYP-D3(BJ)": 0.43, "CCSD(T)": 0.33}, {"member": "e⁻ + GeH2(vinyl) → GeH2 + C2H3⁻ (X = vinyl, vinyl)", "ωB97M-V": 1.79, "PBE0-D3(BJ)": 2.1, "r²SCAN-D4": 2.15, "B2GP-PLYP-D3(BJ)": 2.01, "CCSD(T)": 1.89}, {"member": "e⁻ + GeH2Ph → GeH2 + Ph⁻ (X = Ph)", "ωB97M-V": 1.46, "PBE0-D3(BJ)": 1.78, "r²SCAN-D4": 1.82, "B2GP-PLYP-D3(BJ)": 1.69, "CCSD(T)": 1.56}, {"member": "e⁻ + GeH2(SiH3) → GeH2 + SiH3⁻ (X = SiH3, silyl)", "ωB97M-V": 0.57, "PBE0-D3(BJ)": 0.84, "r²SCAN-D4": 0.91, "B2GP-PLYP-D3(BJ)": 0.87, "CCSD(T)": 0.69}, {"member": "e⁻ + GeH2(GeH3) → GeH2 + GeH3⁻ (X = GeH3, germyl)", "ωB97M-V": 0.17, "PBE0-D3(BJ)": 0.45, "r²SCAN-D4": 0.49, "B2GP-PLYP-D3(BJ)": 0.48, "CCSD(T)": 0.3}, {"member": "e⁻ + GeH2F → GeH2 + F⁻ (X = F)", "ωB97M-V": 0.81, "PBE0-D3(BJ)": 0.98, "r²SCAN-D4": 1.13, "B2GP-PLYP-D3(BJ)": 0.89, "CCSD(T)": 0.85}, {"member": "e⁻ + GeH2Cl → GeH2 + Cl⁻ (X = Cl)", "ωB97M-V": -0.61, "PBE0-D3(BJ)": -0.38, "r²SCAN-D4": -0.3, "B2GP-PLYP-D3(BJ)": -0.48, "CCSD(T)": -0.56}, {"member": "e⁻ + GeH2Br → GeH2 + Br⁻ (X = Br)", "ωB97M-V": -0.9, "PBE0-D3(BJ)": -0.66, "r²SCAN-D4": -0.59, "B2GP-PLYP-D3(BJ)": -0.75, "CCSD(T)": -0.87}, {"member": "e⁻ + GeH2I → GeH2 + I⁻ (X = I)", "ωB97M-V": -1.23, "PBE0-D3(BJ)": -0.96, "r²SCAN-D4": -0.91, "B2GP-PLYP-D3(BJ)": -1.02, "CCSD(T)": -1.19}, {"member": "e⁻ + GeH2(NH2) → GeH2 + NH2⁻ (X = NH2, amido)", "ωB97M-V": 1.81, "PBE0-D3(BJ)": 2.06, "r²SCAN-D4": 2.11, "B2GP-PLYP-D3(BJ)": 1.93, "CCSD(T)": 1.8}, {"member": "e⁻ + GeH2(NMe2) → GeH2 + NMe2⁻ (X = NMe2, dimethylamido)", "ωB97M-V": 1.54, "PBE0-D3(BJ)": 1.73, "r²SCAN-D4": 1.75, "B2GP-PLYP-D3(BJ)": 1.73, "CCSD(T)": 1.62}, {"member": "e⁻ + GeH2(OH) → GeH2 + OH⁻ (X = OH, hydroxo)", "ωB97M-V": 1.37, "PBE0-D3(BJ)": 1.59, "r²SCAN-D4": 1.68, "B2GP-PLYP-D3(BJ)": 1.45, "CCSD(T)": 1.37}, {"member": "e⁻ + GeH2(OMe) → GeH2 + OCH3⁻ (X = OMe, methoxo)", "ωB97M-V": 1.05, "PBE0-D3(BJ)": 1.2, "r²SCAN-D4": 1.28, "B2GP-PLYP-D3(BJ)": 1.2, "CCSD(T)": 1.12}], "agreement": {"margin": 0.05, "all methods": {"on_each_member's_sign": {"agree": 19, "disagree": 0}, "on_each_pair's_order": {"agree": 162, "disagree": 3, "too_close_to_tell": 6}}, "PBE0-D3(BJ) against ωB97M-V": {"on_each_member's_sign": {"agree": 19, "disagree": 0}, "on_each_pair's_order": {"agree": 166, "disagree": 1, "too_close_to_tell": 4}, "mean_difference": 0.245, "mean_absolute_difference_as_percent_of_the_mean_size": 18.5, "mean_absolute_difference_in_changes_between_members_as_percent_of_their_mean_size": 5.0}, "r²SCAN-D4 against ωB97M-V": {"on_each_member's_sign": {"agree": 19, "disagree": 0}, "on_each_pair's_order": {"agree": 165, "disagree": 3, "too_close_to_tell": 3}, "mean_difference": 0.291, "mean_absolute_difference_as_percent_of_the_mean_size": 21.9, "mean_absolute_difference_in_changes_between_members_as_percent_of_their_mean_size": 6.0}, "B2GP-PLYP-D3(BJ) against ωB97M-V": {"on_each_member's_sign": {"agree": 19, "disagree": 0}, "on_each_pair's_order": {"agree": 164, "disagree": 0, "too_close_to_tell": 7}, "mean_difference": 0.185, "mean_absolute_difference_as_percent_of_the_mean_size": 13.9, "mean_absolute_difference_in_changes_between_members_as_percent_of_their_mean_size": 6.5}, "CCSD(T) against ωB97M-V": {"on_each_member's_sign": {"agree": 19, "disagree": 0}, "on_each_pair's_order": {"agree": 167, "disagree": 0, "too_close_to_tell": 4}, "mean_difference": 0.0621, "mean_absolute_difference_as_percent_of_the_mean_size": 4.8, "mean_absolute_difference_in_changes_between_members_as_percent_of_their_mean_size": 4.0}}}, {"quantity": "the threshold at 0 K of dissociative ionisation, in eV", "methods_and_checks": ["A threshold is the least energy that an electron has to bring for the parts at rest, with no barrier or resonance calculated, and a negative one means that the step gives out energy. Single points in PySCF, in a triple-zeta basis with diffuse functions (quadruple zeta for CCSD(T)), on ωB97X-D3(BJ) structures, with a shared spin–orbit shift and, unless the value is vertical, zero-point energy. A member may never have been made. Each ion has the lowest form that any start reached. Other isomers weren't searched for, and may lie lower. The check that follows covers only the members that are marked as within it. On 16 measured thresholds of dissociative ionisation (of halomethanes, three hydrides and three carbonyls), ωB97M-V is off by a mean of 0.25 eV (2.1%), which passes the limit of 3% that was set beforehand, as do its trends."], "members": [{"member": "e⁻ + GeH3 → GeH2⁺ (as loosely held pieces) + H + 2 e⁻ (X = H)", "note": "GeH2⁺ has 2 stretched or broken Ge–H bonds (2.19 Å) and 1 new H–H contact at a bonding distance (0.77 Å). Without the long bonds, its pieces are Ge (Hirshfeld charge +0.82) and H2 (Hirshfeld charge +0.18). So this value isn't comparable with an intact ion's.", "ωB97M-V": 11.1, "PBE0-D3(BJ)": 11.25, "r²SCAN-D4": 11.51, "B2GP-PLYP-D3(BJ)": 11.15, "CCSD(T)": 11.33}, {"member": "e⁻ + GeH2Me → GeH2⁺ (as loosely held pieces) + CH3 + 2 e⁻ (X = Me)", "note": "GeH2⁺ has 2 stretched or broken Ge–H bonds (2.19 Å) and 1 new H–H contact at a bonding distance (0.77 Å). Without the long bonds, its pieces are Ge (Hirshfeld charge +0.82) and H2 (Hirshfeld charge +0.18). So this value isn't comparable with an intact ion's.", "ωB97M-V": 10.83, "PBE0-D3(BJ)": 11.03, "r²SCAN-D4": 11.09, "B2GP-PLYP-D3(BJ)": 10.9, "CCSD(T)": 11.03}, {"member": "e⁻ + GeH2Et → GeH2⁺ (as loosely held pieces) + C2H5 + 2 e⁻ (X = Et)", "note": "GeH2⁺ has 2 stretched or broken Ge–H bonds (2.19 Å) and 1 new H–H contact at a bonding distance (0.77 Å). Without the long bonds, its pieces are Ge (Hirshfeld charge +0.82) and H2 (Hirshfeld charge +0.18). So this value isn't comparable with an intact ion's.", "ωB97M-V": 10.67, "PBE0-D3(BJ)": 10.85, "r²SCAN-D4": 10.91, "B2GP-PLYP-D3(BJ)": 10.77, "CCSD(T)": 10.9}, {"member": "e⁻ + GeH2(iPr) → GeH2⁺ (as loosely held pieces) + iPr + 2 e⁻ (X = iPr, isopropyl)", "note": "GeH2⁺ has 2 stretched or broken Ge–H bonds (2.19 Å) and 1 new H–H contact at a bonding distance (0.77 Å). Without the long bonds, its pieces are Ge (Hirshfeld charge +0.82) and H2 (Hirshfeld charge +0.18). So this value isn't comparable with an intact ion's.", "ωB97M-V": 10.53, "PBE0-D3(BJ)": 10.69, "r²SCAN-D4": 10.76, "B2GP-PLYP-D3(BJ)": 10.65, "CCSD(T)": 10.79}, {"member": "e⁻ + GeH2(iBu) → GeH2⁺ (as loosely held pieces) + iBu + 2 e⁻ (X = iBu, isobutyl)", "note": "GeH2⁺ has 2 stretched or broken Ge–H bonds (2.19 Å) and 1 new H–H contact at a bonding distance (0.77 Å). Without the long bonds, its pieces are Ge (Hirshfeld charge +0.82) and H2 (Hirshfeld charge +0.18). So this value isn't comparable with an intact ion's.", "ωB97M-V": 10.73, "PBE0-D3(BJ)": 10.91, "r²SCAN-D4": 10.98, "B2GP-PLYP-D3(BJ)": 10.84, "CCSD(T)": 10.97}, {"member": "e⁻ + GeH2(tBu) → GeH2⁺ (as loosely held pieces) + tBu + 2 e⁻ (X = tBu, tert-butyl)", "note": "GeH2⁺ has 2 stretched or broken Ge–H bonds (2.19 Å) and 1 new H–H contact at a bonding distance (0.77 Å). Without the long bonds, its pieces are Ge (Hirshfeld charge +0.82) and H2 (Hirshfeld charge +0.18). So this value isn't comparable with an intact ion's.", "ωB97M-V": 10.46, "PBE0-D3(BJ)": 10.59, "r²SCAN-D4": 10.67, "B2GP-PLYP-D3(BJ)": 10.61, "CCSD(T)": 10.75}, {"member": "e⁻ + GeH2(CF3) → GeH2⁺ (as loosely held pieces) + CF3 + 2 e⁻ (X = CF3, trifluoromethyl)", "note": "GeH2⁺ has 2 stretched or broken Ge–H bonds (2.19 Å) and 1 new H–H contact at a bonding distance (0.77 Å). Without the long bonds, its pieces are Ge (Hirshfeld charge +0.82) and H2 (Hirshfeld charge +0.18). So this value isn't comparable with an intact ion's.", "ωB97M-V": 10.81, "PBE0-D3(BJ)": 10.87, "r²SCAN-D4": 11.03, "B2GP-PLYP-D3(BJ)": 10.83, "CCSD(T)": 10.98}, {"member": "e⁻ + GeH2(vinyl) → GeH2⁺ (as loosely held pieces) + C2H3 + 2 e⁻ (X = vinyl, vinyl)", "note": "GeH2⁺ has 2 stretched or broken Ge–H bonds (2.19 Å) and 1 new H–H contact at a bonding distance (0.77 Å). Without the long bonds, its pieces are Ge (Hirshfeld charge +0.82) and H2 (Hirshfeld charge +0.18). So this value isn't comparable with an intact ion's.", "ωB97M-V": 11.23, "PBE0-D3(BJ)": 11.43, "r²SCAN-D4": 11.51, "B2GP-PLYP-D3(BJ)": 11.36, "CCSD(T)": 11.44}, {"member": "e⁻ + GeH2Ph → GeH2⁺ (as loosely held pieces) + Ph + 2 e⁻ (X = Ph)", "note": "GeH2⁺ has 2 stretched or broken Ge–H bonds (2.19 Å) and 1 new H–H contact at a bonding distance (0.77 Å). Without the long bonds, its pieces are Ge (Hirshfeld charge +0.82) and H2 (Hirshfeld charge +0.18). So this value isn't comparable with an intact ion's.", "ωB97M-V": 11.32, "PBE0-D3(BJ)": 11.5, "r²SCAN-D4": 11.57, "B2GP-PLYP-D3(BJ)": 11.49, "CCSD(T)": 11.56}, {"member": "e⁻ + GeH2(SiH3) → GeH2⁺ (as loosely held pieces) + SiH3 + 2 e⁻ (X = SiH3, silyl)", "note": "GeH2⁺ has 2 stretched or broken Ge–H bonds (2.19 Å) and 1 new H–H contact at a bonding distance (0.77 Å). Without the long bonds, its pieces are Ge (Hirshfeld charge +0.82) and H2 (Hirshfeld charge +0.18). So this value isn't comparable with an intact ion's.", "ωB97M-V": 10.76, "PBE0-D3(BJ)": 10.96, "r²SCAN-D4": 11.08, "B2GP-PLYP-D3(BJ)": 10.86, "CCSD(T)": 10.95}, {"member": "e⁻ + GeH2(GeH3) → GeH2⁺ (as loosely held pieces) + GeH3 + 2 e⁻ (X = GeH3, germyl)", "note": "GeH2⁺ has 2 stretched or broken Ge–H bonds (2.19 Å) and 1 new H–H contact at a bonding distance (0.77 Å). Without the long bonds, its pieces are Ge (Hirshfeld charge +0.82) and H2 (Hirshfeld charge +0.18). So this value isn't comparable with an intact ion's.", "ωB97M-V": 10.54, "PBE0-D3(BJ)": 10.82, "r²SCAN-D4": 10.97, "B2GP-PLYP-D3(BJ)": 10.75, "CCSD(T)": 10.8}, {"member": "e⁻ + GeH2F → GeH2⁺ (as loosely held pieces) + F + 2 e⁻ (X = F)", "note": "GeH2⁺ has 2 stretched or broken Ge–H bonds (2.19 Å) and 1 new H–H contact at a bonding distance (0.77 Å). Without the long bonds, its pieces are Ge (Hirshfeld charge +0.82) and H2 (Hirshfeld charge +0.18). So this value isn't comparable with an intact ion's.", "ωB97M-V": 12.88, "PBE0-D3(BJ)": 13.0, "r²SCAN-D4": 13.32, "B2GP-PLYP-D3(BJ)": 12.98, "CCSD(T)": 13.08}, {"member": "e⁻ + GeH2Cl → GeH2⁺ (as loosely held pieces) + Cl + 2 e⁻ (X = Cl)", "note": "GeH2⁺ has 2 stretched or broken Ge–H bonds (2.19 Å) and 1 new H–H contact at a bonding distance (0.77 Å). Without the long bonds, its pieces are Ge (Hirshfeld charge +0.82) and H2 (Hirshfeld charge +0.18). So this value isn't comparable with an intact ion's.", "ωB97M-V": 11.72, "PBE0-D3(BJ)": 11.94, "r²SCAN-D4": 12.17, "B2GP-PLYP-D3(BJ)": 11.77, "CCSD(T)": 11.85}, {"member": "e⁻ + GeH2Br → GeH2⁺ (as loosely held pieces) + Br + 2 e⁻ (X = Br)", "note": "GeH2⁺ has 2 stretched or broken Ge–H bonds (2.19 Å) and 1 new H–H contact at a bonding distance (0.77 Å). Without the long bonds, its pieces are Ge (Hirshfeld charge +0.82) and H2 (Hirshfeld charge +0.18). So this value isn't comparable with an intact ion's.", "ωB97M-V": 11.07, "PBE0-D3(BJ)": 11.41, "r²SCAN-D4": 11.64, "B2GP-PLYP-D3(BJ)": 11.23, "CCSD(T)": 11.27}, {"member": "e⁻ + GeH2I → GeH2⁺ (as loosely held pieces) + I + 2 e⁻ (X = I)", "note": "GeH2⁺ has 2 stretched or broken Ge–H bonds (2.19 Å) and 1 new H–H contact at a bonding distance (0.77 Å). Without the long bonds, its pieces are Ge (Hirshfeld charge +0.82) and H2 (Hirshfeld charge +0.18). So this value isn't comparable with an intact ion's.", "ωB97M-V": 10.43, "PBE0-D3(BJ)": 10.81, "r²SCAN-D4": 11.0, "B2GP-PLYP-D3(BJ)": 10.63, "CCSD(T)": 10.64}, {"member": "e⁻ + GeH2(NH2) → GeH2⁺ (as loosely held pieces) + NH2 + 2 e⁻ (X = NH2, amido)", "note": "GeH2⁺ has 2 stretched or broken Ge–H bonds (2.19 Å) and 1 new H–H contact at a bonding distance (0.77 Å). Without the long bonds, its pieces are Ge (Hirshfeld charge +0.82) and H2 (Hirshfeld charge +0.18). So this value isn't comparable with an intact ion's.", "ωB97M-V": 11.22, "PBE0-D3(BJ)": 11.4, "r²SCAN-D4": 11.54, "B2GP-PLYP-D3(BJ)": 11.32, "CCSD(T)": 11.41}, {"member": "e⁻ + GeH2(NMe2) → GeH2⁺ (as loosely held pieces) + NMe2 + 2 e⁻ (X = NMe2, dimethylamido)", "note": "GeH2⁺ has 2 stretched or broken Ge–H bonds (2.19 Å) and 1 new H–H contact at a bonding distance (0.77 Å). Without the long bonds, its pieces are Ge (Hirshfeld charge +0.82) and H2 (Hirshfeld charge +0.18). So this value isn't comparable with an intact ion's.", "ωB97M-V": 10.74, "PBE0-D3(BJ)": 10.93, "r²SCAN-D4": 11.06, "B2GP-PLYP-D3(BJ)": 10.93, "CCSD(T)": 11.02}, {"member": "e⁻ + GeH2(OH) → GeH2⁺ (as loosely held pieces) + OH + 2 e⁻ (X = OH, hydroxo)", "note": "GeH2⁺ has 2 stretched or broken Ge–H bonds (2.19 Å) and 1 new H–H contact at a bonding distance (0.77 Å). Without the long bonds, its pieces are Ge (Hirshfeld charge +0.82) and H2 (Hirshfeld charge +0.18). So this value isn't comparable with an intact ion's.", "ωB97M-V": 11.81, "PBE0-D3(BJ)": 11.96, "r²SCAN-D4": 12.19, "B2GP-PLYP-D3(BJ)": 11.93, "CCSD(T)": 12.04}, {"member": "e⁻ + GeH2(OMe) → GeH2⁺ (as loosely held pieces) + OCH3 + 2 e⁻ (X = OMe, methoxo)", "note": "GeH2⁺ has 2 stretched or broken Ge–H bonds (2.19 Å) and 1 new H–H contact at a bonding distance (0.77 Å). Without the long bonds, its pieces are Ge (Hirshfeld charge +0.82) and H2 (Hirshfeld charge +0.18). So this value isn't comparable with an intact ion's.", "ωB97M-V": 11.25, "PBE0-D3(BJ)": 11.37, "r²SCAN-D4": 11.57, "B2GP-PLYP-D3(BJ)": 11.45, "CCSD(T)": 11.55}], "agreement": {"margin": 0.05, "all methods": {"on_each_member's_sign": {"agree": 19, "disagree": 0}, "on_each_pair's_order": {"agree": 135, "disagree": 11, "too_close_to_tell": 25}}, "PBE0-D3(BJ) against ωB97M-V": {"on_each_member's_sign": {"agree": 19, "disagree": 0}, "on_each_pair's_order": {"agree": 148, "disagree": 2, "too_close_to_tell": 21}, "mean_difference": 0.191, "mean_absolute_difference_as_percent_of_the_mean_size": 1.7, "mean_absolute_difference_in_changes_between_members_as_percent_of_their_mean_size": 13.0}, "r²SCAN-D4 against ωB97M-V": {"on_each_member's_sign": {"agree": 19, "disagree": 0}, "on_each_pair's_order": {"agree": 140, "disagree": 7, "too_close_to_tell": 24}, "mean_difference": 0.341, "mean_absolute_difference_as_percent_of_the_mean_size": 3.1, "mean_absolute_difference_in_changes_between_members_as_percent_of_their_mean_size": 20.2}, "B2GP-PLYP-D3(BJ) against ωB97M-V": {"on_each_member's_sign": {"agree": 19, "disagree": 0}, "on_each_pair's_order": {"agree": 152, "disagree": 1, "too_close_to_tell": 18}, "mean_difference": 0.124, "mean_absolute_difference_as_percent_of_the_mean_size": 1.1, "mean_absolute_difference_in_changes_between_members_as_percent_of_their_mean_size": 10.3}, "CCSD(T) against ωB97M-V": {"on_each_member's_sign": {"agree": 19, "disagree": 0}, "on_each_pair's_order": {"agree": 153, "disagree": 0, "too_close_to_tell": 18}, "mean_difference": 0.224, "mean_absolute_difference_as_percent_of_the_mean_size": 2.0, "mean_absolute_difference_in_changes_between_members_as_percent_of_their_mean_size": 7.9}}}, {"quantity": "the threshold at 0 K of dissociative attachment, with the electron on what remains, in eV", "methods_and_checks": ["A threshold is the least energy that an electron has to bring for the parts at rest, with no barrier or resonance calculated, and a negative one means that the step gives out energy. Single points in PySCF, in a triple-zeta basis with diffuse functions (quadruple zeta for CCSD(T)), on ωB97X-D3(BJ) structures, with a shared spin–orbit shift and, unless the value is vertical, zero-point energy. A member may never have been made. Each ion has the lowest form that any start reached. Other isomers weren't searched for, and may lie lower. Thresholds of attachment aren't checked against measurements."], "members": [{"member": "e⁻ + GeH3 → GeH2⁻ + H (X = H)", "ωB97M-V": 1.35, "PBE0-D3(BJ)": 1.29, "r²SCAN-D4": 1.31, "B2GP-PLYP-D3(BJ)": 1.38, "CCSD(T)": 1.38}, {"member": "e⁻ + GeH2Me → GeH2⁻ + CH3 (X = Me)", "ωB97M-V": 1.08, "PBE0-D3(BJ)": 1.07, "r²SCAN-D4": 0.89, "B2GP-PLYP-D3(BJ)": 1.13, "CCSD(T)": 1.08}, {"member": "e⁻ + GeH2Et → GeH2⁻ + C2H5 (X = Et)", "ωB97M-V": 0.92, "PBE0-D3(BJ)": 0.89, "r²SCAN-D4": 0.71, "B2GP-PLYP-D3(BJ)": 1.0, "CCSD(T)": 0.95}, {"member": "e⁻ + GeH2(iPr) → GeH2⁻ + iPr (X = iPr, isopropyl)", "ωB97M-V": 0.78, "PBE0-D3(BJ)": 0.73, "r²SCAN-D4": 0.56, "B2GP-PLYP-D3(BJ)": 0.88, "CCSD(T)": 0.84}, {"member": "e⁻ + GeH2(iBu) → GeH2⁻ + iBu (X = iBu, isobutyl)", "ωB97M-V": 0.99, "PBE0-D3(BJ)": 0.95, "r²SCAN-D4": 0.78, "B2GP-PLYP-D3(BJ)": 1.07, "CCSD(T)": 1.02}, {"member": "e⁻ + GeH2(tBu) → GeH2⁻ + tBu (X = tBu, tert-butyl)", "ωB97M-V": 0.72, "PBE0-D3(BJ)": 0.63, "r²SCAN-D4": 0.47, "B2GP-PLYP-D3(BJ)": 0.84, "CCSD(T)": 0.8}, {"member": "e⁻ + GeH2(CF3) → GeH2⁻ + CF3 (X = CF3, trifluoromethyl)", "ωB97M-V": 1.06, "PBE0-D3(BJ)": 0.91, "r²SCAN-D4": 0.83, "B2GP-PLYP-D3(BJ)": 1.06, "CCSD(T)": 1.03}, {"member": "e⁻ + GeH2(vinyl) → GeH2⁻ + C2H3 (X = vinyl, vinyl)", "ωB97M-V": 1.48, "PBE0-D3(BJ)": 1.47, "r²SCAN-D4": 1.32, "B2GP-PLYP-D3(BJ)": 1.59, "CCSD(T)": 1.49}, {"member": "e⁻ + GeH2Ph → GeH2⁻ + Ph (X = Ph)", "ωB97M-V": 1.57, "PBE0-D3(BJ)": 1.54, "r²SCAN-D4": 1.38, "B2GP-PLYP-D3(BJ)": 1.72, "CCSD(T)": 1.61}, {"member": "e⁻ + GeH2(SiH3) → GeH2⁻ + SiH3 (X = SiH3, silyl)", "ωB97M-V": 1.01, "PBE0-D3(BJ)": 1.0, "r²SCAN-D4": 0.89, "B2GP-PLYP-D3(BJ)": 1.09, "CCSD(T)": 1.0}, {"member": "e⁻ + GeH2(GeH3) → GeH2⁻ + GeH3 (X = GeH3, germyl)", "ωB97M-V": 0.79, "PBE0-D3(BJ)": 0.86, "r²SCAN-D4": 0.77, "B2GP-PLYP-D3(BJ)": 0.98, "CCSD(T)": 0.85}, {"member": "e⁻ + GeH2F → GeH2⁻ + F (X = F)", "ωB97M-V": 3.13, "PBE0-D3(BJ)": 3.04, "r²SCAN-D4": 3.12, "B2GP-PLYP-D3(BJ)": 3.21, "CCSD(T)": 3.13}, {"member": "e⁻ + GeH2Cl → GeH2⁻ + Cl (X = Cl)", "ωB97M-V": 1.97, "PBE0-D3(BJ)": 1.98, "r²SCAN-D4": 1.97, "B2GP-PLYP-D3(BJ)": 2.0, "CCSD(T)": 1.9}, {"member": "e⁻ + GeH2Br → GeH2⁻ + Br (X = Br)", "ωB97M-V": 1.32, "PBE0-D3(BJ)": 1.45, "r²SCAN-D4": 1.44, "B2GP-PLYP-D3(BJ)": 1.46, "CCSD(T)": 1.32}, {"member": "e⁻ + GeH2I → GeH2⁻ + I (X = I)", "ωB97M-V": 0.68, "PBE0-D3(BJ)": 0.85, "r²SCAN-D4": 0.8, "B2GP-PLYP-D3(BJ)": 0.87, "CCSD(T)": 0.69}, {"member": "e⁻ + GeH2(NH2) → GeH2⁻ + NH2 (X = NH2, amido)", "ωB97M-V": 1.47, "PBE0-D3(BJ)": 1.44, "r²SCAN-D4": 1.34, "B2GP-PLYP-D3(BJ)": 1.55, "CCSD(T)": 1.46}, {"member": "e⁻ + GeH2(NMe2) → GeH2⁻ + NMe2 (X = NMe2, dimethylamido)", "ωB97M-V": 1.0, "PBE0-D3(BJ)": 0.97, "r²SCAN-D4": 0.86, "B2GP-PLYP-D3(BJ)": 1.16, "CCSD(T)": 1.07}, {"member": "e⁻ + GeH2(OH) → GeH2⁻ + OH (X = OH, hydroxo)", "ωB97M-V": 2.06, "PBE0-D3(BJ)": 2.0, "r²SCAN-D4": 2.0, "B2GP-PLYP-D3(BJ)": 2.17, "CCSD(T)": 2.09}, {"member": "e⁻ + GeH2(OMe) → GeH2⁻ + OCH3 (X = OMe, methoxo)", "ωB97M-V": 1.5, "PBE0-D3(BJ)": 1.41, "r²SCAN-D4": 1.37, "B2GP-PLYP-D3(BJ)": 1.68, "CCSD(T)": 1.6}], "agreement": {"margin": 0.05, "all methods": {"on_each_member's_sign": {"agree": 19, "disagree": 0}, "on_each_pair's_order": {"agree": 135, "disagree": 11, "too_close_to_tell": 25}}, "PBE0-D3(BJ) against ωB97M-V": {"on_each_member's_sign": {"agree": 19, "disagree": 0}, "on_each_pair's_order": {"agree": 148, "disagree": 2, "too_close_to_tell": 21}, "mean_difference": -0.0211, "mean_absolute_difference_as_percent_of_the_mean_size": 4.7, "mean_absolute_difference_in_changes_between_members_as_percent_of_their_mean_size": 13.1}, "r²SCAN-D4 against ωB97M-V": {"on_each_member's_sign": {"agree": 19, "disagree": 0}, "on_each_pair's_order": {"agree": 140, "disagree": 7, "too_close_to_tell": 24}, "mean_difference": -0.109, "mean_absolute_difference_as_percent_of_the_mean_size": 10.2, "mean_absolute_difference_in_changes_between_members_as_percent_of_their_mean_size": 20.6}, "B2GP-PLYP-D3(BJ) against ωB97M-V": {"on_each_member's_sign": {"agree": 19, "disagree": 0}, "on_each_pair's_order": {"agree": 152, "disagree": 1, "too_close_to_tell": 18}, "mean_difference": 0.103, "mean_absolute_difference_as_percent_of_the_mean_size": 7.9, "mean_absolute_difference_in_changes_between_members_as_percent_of_their_mean_size": 10.4}, "CCSD(T) against ωB97M-V": {"on_each_member's_sign": {"agree": 19, "disagree": 0}, "on_each_pair's_order": {"agree": 153, "disagree": 0, "too_close_to_tell": 18}, "mean_difference": 0.0226, "mean_absolute_difference_as_percent_of_the_mean_size": 2.7, "mean_absolute_difference_in_changes_between_members_as_percent_of_their_mean_size": 7.5}}}]}